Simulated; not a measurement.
{"formula": "BaCaHgCl6", "space_group": "P-31c", "property": "Bader charges", "method": {"name": "r²SCAN+rVV10, with Bader's analysis of the density", "program": "our DFT code", "known_error": "In our tests on over 100 crystals, our DFT code's and VASP's mean charges of an element differed by 0.01 e in the median, and by about 0.3 e at most, in perchlorates, where our DFT code's match a calculation with all the electrons."}, "notes": ["A Bader charge is not an oxidation state: in a salt it's usually smaller, and in an alloy it also counts how the atoms share the space.", "Our own script averages the atoms' charges, and gives any maximum of the density on a bond between two like atoms of a non-metal or metalloid to those atoms.", "The values leave out spin–orbit coupling.", "The remaining notes are on the crystal's structure and ground state.", "The gap of a halide in r²SCAN+rVV10 is typically 25 to 35% too narrow, by our tests."], "values": {"mean_charges_e": {"Ba": 1.65, "Ca": 1.6, "Hg": 0.98, "Cl": -0.71}, "mean_basin_volumes_Å3": {"Ba": 28.3, "Ca": 13.0, "Hg": 19.6, "Cl": 34.7}}, "structure": {"cell": {"a": 6.936, "c": 13.157}, "sites": [["Ba", "2b", 0, 0, 0], ["Ca", "2c", "1/3", "2/3", 0.25], ["Hg", "2d", "2/3", "1/3", 0.25], ["Cl", "12i", 0.0051, 0.3664, 0.6326]], "relaxed_in": "r²SCAN+rVV10", "starting_structure": "a calculated one from the Alexandria database"}, "ground_state": {"method": "r²SCAN+rVV10", "program": "our DFT code", "energy_above_hull_meV_per_atom": 65, "magnetic_order": "none"}, "run_times": {"this_property": ["Our DFT code, r²SCAN+rVV10 single point with Bader charges (18 atoms, 75 k-points): 56 s on 4 vCPUs (Intel Xeon)."]}}